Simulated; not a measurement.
{"formula": "BaGa2Ge2O8", "space_group": "P2_1/c", "property": "the electronic and static permittivities, Born charges and optical vibrations at Γ", "method": {"name": "the dielectric response, starting from the crystal as relaxed in r²SCAN0", "program": "our DFT code", "run_in": "r²SCAN0", "as_run": ["Our DFT code calculated the response to a field and the vibrations at Γ by perturbation theory in r²SCAN0, for the relaxed crystal. The force constants come from a coarser k-mesh than usual, and are corrected by the change that r²SCAN shows between the two."], "by_quantity": ["birefringence: r²SCAN0, of the electrons alone, at long wavelengths; in size", "refractive index: r²SCAN0, of the electrons alone, at long wavelengths"], "in_general": "Perturbation theory gives the electronic permittivity and, except in most magnets, the Born charges. Where it can't take the ground state's functional, another stands in. Harmonic vibrations give the ions' part. Against measurements, r²SCAN's electronic permittivity was typically 5% off (HSE06's 2%), at worst 31% high or 66% low, and the top frequency 3%. Across 120 crystals, r²SCAN's static permittivity was typically 4% off below 20, and 21% above. Our DFT code gives the electrons' response and force constants. A repeat uses VASP. Our own scripts take slopes where runs give only forces or Berry phases, impose symmetry and sum rules, find the modes, and apply Gonze and Lee's formulas."}, "notes": ["Our DFT code calculated the response to a field and the vibrations at Γ by perturbation theory in r²SCAN0, for the relaxed crystal. The force constants come from a coarser k-mesh than usual, and are corrected by the change that r²SCAN shows between the two."], "structure": {"cell": {"a": 8.753, "b": 9.901, "c": 9.343, "beta": 90.35}, "sites": [["Ba", "4e", 0.2498, 0.0876, 0.108], ["Ga", "4e", 0.0703, 0.6922, 0.0612], ["Ga", "4e", 0.4331, 0.0794, 0.7288], ["Ge", "4e", 0.0629, 0.0828, 0.7355], ["Ge", "4e", 0.4392, 0.6964, 0.0647], ["O", "4e", 0.0062, 0.0766, 0.3042], ["O", "4e", 0.0566, 0.6338, 0.6259], ["O", "4e", 0.0617, 0.1911, 0.5909], ["O", "4e", 0.2447, 0.0855, 0.8118], ["O", "4e", 0.2607, 0.6449, 0.0098], ["O", "4e", 0.4319, 0.1907, 0.5758], ["O", "4e", 0.4425, 0.6368, 0.6242], ["O", "4e", 0.4919, 0.0891, 0.3015]], "relaxed_in": "r²SCAN0", "starting_structure": "a measured one from the Crystallography Open Database"}, "values": {"electronic_permittivity": 2.66, "static_permittivity": 6.8, "refractive_index": 1.631, "birefringence": 0.019, "lowest_optical_vibration_at_Γ_in_cm⁻¹": 54, "highest_vibration_at_Γ_without_the_longitudinal_shift_in_cm⁻¹": 932, "highest_vibration_at_Γ_with_the_longitudinal_shift_in_cm⁻¹": 950}, "notes_on_the_results": {"notes": ["Electronic permittivity ε∞, with the ions held: 2.69 along b, and from 2.63 to 2.67 in the plane of a and c, with a mean of 2.66. Well below the gap and above the vibrations, the mean gives a refractive index of 1.631, and the birefringence is 0.019.", "Born charges in e, as means over directions, with their range over an element's sites: Ba +2.67, Ga +2.76 to +2.82, Ge +3.15 to +3.20, O −1.87 to −1.73.", "Static permittivity, with the ions free and the cell held: 6.60 along b, and from 6.85 to 6.92 in the plane of a and c, with a mean of 6.79. Of the 4.13 that the ions add to the mean, 0.39 comes from the vibration at 104 cm⁻¹ (kinetic energy 57% Ba, 16% Ge, 15% Ga and 13% O) and 0.34 from that at 83 cm⁻¹ (75% Ba and 13% O). The lowest vibration that adds 0.1 or more is at 54 cm⁻¹ (38% O, 28% Ge and 27% Ga), and adds 0.23. The polar vibrations' mean frequency, weighted by what each adds and taken over inverse squares, is 127 cm⁻¹.", "Optical vibrations at Γ, without the longitudinal shift, run from 54 to 932 cm⁻¹, and number 153. The lowest one's kinetic energy is 38% O, 28% Ge and 27% Ga, and the highest one's 91% O. With the field that a long polar wave brings, the highest frequency in any direction is 950 cm⁻¹."]}, "run_times": {"this_calculation": ["Our DFT code, r²SCAN0 DFPT Γ-point phonons with their ground state (52 atoms, 4 k-points): 2.0 h on 32 vCPUs (AMD EPYC).", "Our DFT code, r²SCAN DFPT Γ-point phonons with their ground state, 2 runs (52 atoms): 1.9 min (4 k-points) and 4.2 min (16 k-points) on 16 vCPUs (AMD EPYC).", "Our DFT code, r²SCAN0 single point (52 atoms, 4 k-points): 33 s on 16 vCPUs (Intel Xeon).", "Our DFT code, r²SCAN0 DFPT permittivity and Born charges with their ground state (52 atoms, 4 k-points): 13 min on 32 vCPUs (AMD EPYC).", "Together these used 72 vCPU-hours."]}}